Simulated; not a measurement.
{"formula": "WTeSe", "space_group": "C2/m", "property": "plasma frequency and Fermi velocity", "method": {"name": "r²SCAN+rVV10", "program": "The DFT code and BoltzTraP2 26.3.1", "known_error": "In our tests on 28 metals, its plasma frequencies missed the measured ones by 13% in the median and were mostly too high, most of all in the magnets Fe and FeSn, at 1.7 and 2.6 times the measured."}, "notes": ["BoltzTraP2 interpolated the bands from 414 irreducible k-points. The sums over the Fermi surface are at 300 K, without spin–orbit coupling. The plasma frequency is Drude's, unscreened. All electrons are taken to have one mean free path λ, which isn't calculated. Correlations that make electrons heavier are left out."], "caution": "The crystal's structure or ground state is in some doubt; see the notes after the results.", "structure": {"cell": {"a": 15.1, "b": 3.351, "c": 6.243, "beta": 114.61}, "sites": [["W", "4i", 0.2428, 0, 0.316], ["Te", "4i", 0.1385, 0, 0.8187], ["Se", "4i", 0.386, 0, 0.7168]], "relaxed_in": "r²SCAN+rVV10", "starting_structure": "a calculated one from the Alexandria database"}, "values": {"plasma_frequency_eV": 1.84, "rms_fermi_velocity_1e5_m_per_s": 3.63, "resistivity_times_mean_free_path_1e-16_ohm_m2": 56.3, "lowest_plasma_frequency_eV": 1.01, "highest_plasma_frequency_eV": 2.41, "resistivity_times_mean_free_path_along_best_axis_1e-16_ohm_m2": 36.4, "resistivity_times_mean_free_path_along_worst_axis_1e-16_ohm_m2": 133}, "ground_state": {"method": "r²SCAN+rVV10", "program": "dft", "energy_above_hull_meV_per_atom": 16, "magnetic_order": "none"}, "notes_on_the_results": {"notes": ["The plasma frequency is 2.41 eV along b, 1.82 at 10° from c and 1.01 at 10° from the normal to the bc plane, with a root mean square of 1.84. On their own k-mesh, these sums have 0.24 states per eV and atom at the Fermi level.", "The resistivity times λ is 36.4 × 10⁻¹⁶ Ω m² along b, 54.8 at 12° from c and 133 at 12° from the normal to the bc plane, with a harmonic mean of 56.3.", "The remaining notes are on the crystal's structure and ground state.", "Learned potentials relaxed some other structures of this formula and put them higher, and DFT didn't calculate them, so one may still be lower."]}, "run_times": {"this_property": ["r²SCAN+rVV10 single point with band energies, 3 runs (6 atoms, 405 k-points): from 8 s (bands at 146 k-points) to 15 s (bands at 320 k-points) on 16 vCPUs (AMD EPYC), summing to 34 s.", "BoltzTraP2, band interpolation and Boltzmann transport, 2 runs (6 atoms, 3 bands): 4 s (146 irreducible k-points) and 4 s (414 irreducible k-points) on 4 vCPUs (AMD EPYC).", "Together these used 9.6 vCPU-minutes."]}}